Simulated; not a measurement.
{"formula": "MoSi2", "space_group": "I4/mmm", "property": "an error bar on a formation energy", "method": {"name": "BEEF-vdW's ensemble, starting from the crystal as relaxed in r²SCAN", "program": "VASP 6.6.1", "settings": {"compare": "elements"}, "run_in": "BEEF-vdW", "as_run": ["Energies in BEEF-vdW, by VASP. Each spread is one standard deviation over its ensemble of functionals, with the structures and densities held.", "The crystal was relaxed again in BEEF-vdW, without spin, as its ground state had no moments, and its volume grew by 1.2%."], "by_quantity": ["formation energy: BEEF-vdW, with its ensemble's spread"], "in_general": "The crystal, its elements and competing phases are relaxed in BEEF-vdW, a trained functional with an ensemble of variants (Wellendorff et al., 2012). Of our 124 nonmagnetic compounds, 65% had a measured enthalpy within one spread. BEEF-vdW's formation enthalpies were 0.18 eV per atom too shallow for insulators, 0.12 for carbides, nitrides and borides, and about right for intermetallics. The spread misses errors that all variants share, as in NiO. VASP gives the energies, their parts, forces and stresses, and ASE makes the ensemble's members from the parts. Our own scripts step the structures to their minima, take differences between phases, and work out the members' spread and shares."}, "notes": ["Energies in BEEF-vdW, by VASP. Each spread is one standard deviation over its ensemble of functionals, with the structures and densities held.", "It wasn't set against any competing phase."], "structure": {"cell": {"a": 3.202, "c": 7.819}, "sites": [["Mo", "2a", 0, 0, 0], ["Si", "4e", 0, 0, 0.3353]], "relaxed_in": "r²SCAN", "starting_structure": "a measured one from the Crystallography Open Database"}, "values": {"formation_energy_in_BEEF-vdW_in_eV_per_atom": -0.475, "spread_of_the_formation_energy_over_BEEF-vdW's_ensemble_in_eV_per_atom": 0.274}, "notes_on_the_results": {"notes": ["The crystal was relaxed again in BEEF-vdW, without spin, as its ground state had no moments, and its volume grew by 1.2%.", "Formation energy: −0.475 eV per atom, with a spread of 0.274, from bcc Mo (space group Im-3m) and Si (space group Fd-3m)."], "on_the_method": {"uncertainty_of_the_calculation": {"formation energy": "0.27 eV per atom"}}}, "run_times": {"this_calculation": ["VASP, BEEF-vdW single point (3 atoms, 128 k-points, light settings): 11 s on 16 vCPUs (Intel Xeon).", "The learned potential PET-OMat, finite-difference Hessian to precondition DFT's relaxation, 2 runs (3 atoms): 14 to 15 s each on 4 vCPUs (Intel Xeon).", "VASP, BEEF-vdW relaxation, 2 runs (3 atoms, 3 steps): 49 s (512 k-points) and 98 s (3,087 k-points) on 16 vCPUs (AMD EPYC).", "VASP, BEEF-vdW single point with its error ensemble, 3 runs: from 14 s (1 atom, 19×19×19 k-mesh) to 39 s (3 atoms, 3,087 k-points) on 16 vCPUs (AMD EPYC), summing to 78 s.", "Together these used 65 vCPU-minutes."]}}